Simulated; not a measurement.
{"formula": "Y2S3", "space_group": "Pnma", "property": "surface energy and band edges", "of": {"face": "(1 0 1)", "termination": "S, with S at 0.11 Å and YS at 0.84 Å beneath it as cut"}, "method": {"name": "r²SCAN on a slab, with HSE06 for the band edges that are marked so", "program": "dft", "known_error": "In our tests on ten faces, ionisation energies were on average 0.4 eV off in HSE06 and 0.8 in r²SCAN, and up to 1.1 and 1.7 too low (MgO), and seven faces' affinities 0.3 and 0.4 eV off on average, and up to 0.9 and 1.2; the surface energy is untested."}, "notes": ["The cut breaks 17.3 Y–S (2.74 to 3.37 Å) bonds per nm², for the two new faces together.", "The slab is bare and stoichiometric. A learned potential (PET-OMat) chose its cut and starting positions, from which r²SCAN relaxed it, with its middle held. A reconstruction may have been missed.", "The remaining notes are on the crystal's structure and ground state.", "A real form can lie above another if it is made at high pressure or temperature. DFT can also misrank two forms, as r²SCAN puts rutile above anatase, and hcp Co above bcc."], "caution": "Some of these results are doubtful; see the notes after them.", "values": {"surface_energy_J_per_m2": 0.79, "ionisation_energy_eV": 6.18, "electron_affinity_eV": 5.19, "ionisation_energy_hse06_eV": 6.52, "electron_affinity_hse06_eV": 5.07, "gap_at_face_eV": 0.99, "tensile_surface_stress_averaged_over_directions_N_per_m": 1.0, "outer_atoms_move_out_from_slab_middle_A": {"S": -0.01}}, "structure": {"cell": {"a": 10.638, "b": 3.872, "c": 10.512}, "sites": [["Y", "4c", 0.0099, 0.25, 0.1869], ["Y", "4c", 0.1916, 0.25, 0.5046], ["S", "4c", 0.1188, 0.25, 0.9445], ["S", "4c", 0.273, 0.25, 0.1949], ["S", "4c", 0.4535, 0.25, 0.8729]], "relaxed_in": "r²SCAN", "starting_structure": "a calculated one from the Materials Project", "slab": {"atoms": 60, "thickness_A": 22.4, "surface_cell": {"a": 3.87, "b": 14.96, "gamma": 90.0}}}, "ground_state": {"method": "r²SCAN", "program": "dft", "energy_above_hull_meV_per_atom": 17, "magnetic_order": "none"}, "notes_on_the_results": {"notes": ["Another cut of this face, which the learned potential puts about as low or lower, wasn't calculated to the end or failed a check.", "The remaining notes are on the crystal's structure and ground state.", "The crystal lies 17 meV per atom above another structure of this formula, one built by analogy with a form of Tm₂S₃, in space group Ia-3.", "Another structure of this formula, a measured one (COD 4030479) in space group P2_1/m, lies 7 meV per atom below the crystal.", "At its size, the gap in r²SCAN is typically 20 to 40% too narrow, by our tests, and can be under half the real one."]}, "run_times": {"this_property": ["The learned potential PET-OMat, first guess at the structure, which DFT may not use (20 atoms): 9 s on 4 vCPUs (AMD EPYC).", "The learned potential PET-OMat, screening and relaxations of candidate slabs, 3 runs (at most 128 atoms): from 54 s (1 face) to 4.1 min (13 faces) on 16 vCPUs (AMD EPYC), summing to 6.2 min.", "r²SCAN relaxation in a fixed cell, 8 runs (cell with vacuum): from 14 s (20 atoms, 18 k-points, 4 steps) to 54 s (60 atoms, 12 k-points, 6 steps) on 16 vCPUs (AMD EPYC), summing to 4.0 min.", "r²SCAN single point, 6 runs (20 atoms): from 16 s (10 k-points, cell with vacuum) to 34 s (24 k-points, cell with vacuum) on 4 vCPUs (AMD EPYC), summing to 2.4 min.", "r²SCAN single point, 8 runs (cell with vacuum): from 10 s (20 atoms, 24 k-points) to 37 s (60 atoms, 16 k-points) on 16 vCPUs (AMD EPYC), summing to 2.9 min.", "r²SCAN single point with band energies, 4 runs (bands at 21 k-points, cell with vacuum): from 28 s (40 atoms, 24 k-points) to 1.9 min (60 atoms, 16 k-points) on 16 vCPUs (AMD EPYC), summing to 4.0 min.", "r²SCAN single point with band energies, 2 runs (20 atoms, bands at 1 k-point): 14 s (32 k-points) and 17 s (48 k-points) on 4 vCPUs (AMD EPYC).", "HSE06 single point (20 atoms, 32 k-points): 22 s on 32 vCPUs (AMD EPYC).", "HSE06 single point, 3 runs (10 k-points, cell with vacuum): from 38 s (20 atoms) to 2.6 min (40 atoms) on 16 vCPUs (AMD EPYC), summing to 3.9 min.", "Together these used 6.0 vCPU-hours.", "These runs were for 4 cuts of its faces together."]}}